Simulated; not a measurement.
{"formula": "U3MnSb5", "space_group": "P6_3/mcm", "property": "plasma frequency and Fermi velocity", "method": {"name": "r²SCAN", "program": "The DFT code and BoltzTraP2 26.3.1", "known_error": "In our tests on 28 metals, its plasma frequencies missed the measured ones by 13% in the median and were mostly too high, most of all in the magnets Fe and FeSn, at 1.7 and 2.6 times the measured."}, "notes": ["BoltzTraP2 interpolated the bands from 264 irreducible k-points. The sums over the Fermi surface are at 300 K, without spin–orbit coupling. The plasma frequency is Drude's, unscreened. All electrons are taken to have one mean free path λ, which isn't calculated. Correlations that make electrons heavier are left out.", "In reality an actinide's 5f bands are much changed by spin–orbit coupling and by correlation, which are left out, so these figures are only a rough guide wherever those bands reach the Fermi level.", "These are the figures of the magnetic order that is given, and can change much with that order.", "The remaining notes are on the crystal's structure and ground state.", "A partly filled 5f shell has several states in r²SCAN, and a calculation can end in one that is up to 0.1 eV per atom above the lowest, with another gap and another ranking of the magnetic orders. In our tests, r²SCAN's volumes for metals with moments on uranium ran from 4% too small to 7% too large.", "DFT can miss strong correlation in the 5f bands of uranium, so the real states at the Fermi level may be quite different.", "r²SCAN can give a metal moments that are too large, or that the real one lacks, and can choose the wrong order."], "caution": "The crystal's structure or ground state is in some doubt; see the notes after the results.", "structure": {"cell": {"a": 9.31, "c": 6.16}, "sites": [["U", "6g", 0.3855, 0, 0.25], ["Mn", "2b", 0, 0, 0], ["Sb", "4d", "1/3", "2/3", 0], ["Sb", "6g", 0.7396, 0, 0.25]], "relaxed_in": "r²SCAN", "starting_structure": "a calculated one from the Materials Project"}, "values": {"plasma_frequency_eV": 2.75, "rms_fermi_velocity_1e5_m_per_s": 3.94, "resistivity_times_mean_free_path_1e-16_ohm_m2": 36.9, "lowest_plasma_frequency_eV": 1.83, "highest_plasma_frequency_eV": 4.0, "resistivity_times_mean_free_path_along_best_axis_1e-16_ohm_m2": 20.5, "resistivity_times_mean_free_path_along_worst_axis_1e-16_ohm_m2": 61.1, "spin_polarisation_of_current_percent": -67}, "ground_state": {"method": "r²SCAN", "program": "dft", "energy_above_hull_meV_per_atom": 0, "magnetic_order": "ferromagnetic"}, "notes_on_the_results": {"notes": ["The plasma frequency is 1.83 eV in the ab plane and 4.00 along c, with a root mean square of 2.75.", "The resistivity times λ is 61.1 × 10⁻¹⁶ Ω m² in the ab plane and 20.5 along c, with a harmonic mean of 36.9.", "The mean plasma frequency is 1.12 eV for the majority spin and 2.52 eV for the minority spin, which add in squares. In these sums the two spins have 0.38 and 0.10 states per eV and atom, with root-mean-square velocities of 1.80 and 7.81 × 10⁵ m/s. With one relaxation time, the current's spin polarisation is 67%, in favour of the minority spin.", "The remaining notes are on the crystal's structure and ground state.", "The ground state's moments on uranium are the spins alone, without the orbital moments that spin–orbit coupling brings. The real moments on uranium, and their order, may be quite different, and in many such metals they vanish.", "Spin–orbit coupling takes the ground state's density of states at the Fermi level from 0.53 to 0.64 per eV per atom."]}, "run_times": {"this_property": ["r²SCAN single point with band energies, 7 runs (18 atoms, 216 k-points, spin-polarised): from 36 s (bands at 25 k-points) to 2.6 min (bands at 320 k-points) on 16 vCPUs (AMD EPYC), summing to 12 min.", "BoltzTraP2, band interpolation and Boltzmann transport, 4 runs (18 atoms): from 9 s (21 bands, 25 irreducible k-points) to 12 s (20 bands, 264 irreducible k-points) on 4 vCPUs (Intel Xeon), summing to 41 s.", "Together these used 3.2 vCPU-hours."]}}